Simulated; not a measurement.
{"formula": "Pd3AgZn4", "space_group": "Pmmm", "property": "relaxed structure and formation energy", "method": {"name": "r²SCAN", "program": "dft", "known_error": "On alloys and other crystals with few anions or none in our tests, it missed measured formation enthalpies by 0.05 eV per atom and volumes by 1.5% on average. Its competing phases and elements may have used any of our builds. Put on one zero, their energies agreed within 0.13 meV per atom in nine of ten, but about one magnetic run in fifty ended in another state."}, "notes": ["A learned potential took the relaxation's first steps, and DFT finished it. No distortion of lower symmetry was looked for, except any that an order of spins or orbitals brings, so the crystal may be unstable against one.", "The hull is built from a list of measured and predicted phases of these elements, in the same method. Most of those were relaxed by a learned potential and then loosely by DFT, which in a few left the potential's cell as it was.", "In our tests the cohesive energies of 22 transition metals missed by 0.4 eV per atom on average, and a compound carries its elements' errors in proportion.", "The states at the Fermi level are averaged over about 0.1 eV.", "A label such as Pd1 counts that element's sites, in the structure's order.", "The formation energy is relative to fcc Pd (ferromagnetic in r²SCAN, unlike the real metal; the moments lower that metal by about 10 meV per Pd atom), fcc Ag and hcp Zn.", "Our list of phases has no other structure of this formula, so none was compared."], "structure": {"cell": {"a": 2.935, "b": 4.409, "c": 8.842}, "sites": [["Pd", "1a", 0, 0, 0], ["Pd", "2r", 0, 0.5, 0.2498], ["Ag", "1c", 0, 0, 0.5], ["Zn", "1f", 0.5, 0.5, 0], ["Zn", "1h", 0.5, 0.5, 0.5], ["Zn", "2s", 0.5, 0, 0.2421]], "relaxed_in": "r²SCAN", "before_relaxation": {"source": "a calculated one from the Alexandria database", "space_group": "Pmmm", "cell": {"a": 2.984, "b": 4.452, "c": 8.946}, "sites": [["Pd", "1a", 0, 0, 0], ["Pd", "2r", 0, 0.5, 0.2502], ["Ag", "1c", 0, 0, 0.5], ["Zn", "1f", 0.5, 0.5, 0], ["Zn", "1h", 0.5, 0.5, 0.5], ["Zn", "2s", 0.5, 0, 0.2416]]}}, "values": {"formation_energy_eV_per_atom": -0.44, "energy_above_hull_meV_per_atom": 27, "cohesive_energy_eV_per_atom": 3.07, "band_gap_eV": 0.0, "states_at_fermi_level_per_eV_per_atom": 0.29, "unenhanced_sommerfeld_coefficient_mJ_per_K2_per_mol_of_atoms": 0.68, "density_g_per_cm3": 10.0, "volume_Å3_per_atom": 14.3, "magnetic_order": "none", "dimensions_of_bonding": 3, "is_polar": false, "nearest_neighbours_Å": {"Pd–Zn": 2.6, "Ag–Zn": 2.65}, "neighbours": {"Pd1": "8 Zn (4 at 2.60 and 4 at 2.65 Å) and 2 Pd at 2.93 Å", "Pd2": "8 Zn at 2.65 Å, 4 Pd (2 at 2.93 and 2 at 3.12 Å) and 2 Ag at 3.12 Å", "Ag": "8 Zn (4 at 2.65 and 4 at 2.71 Å), 2 Ag at 2.93 Å and 4 Pd at 3.12 Å", "Zn1": "8 Pd at 2.65 Å and 6 Zn (2 at 2.93 and 4 at 3.07 Å)", "Zn2": "4 Ag at 2.65 Å, 4 Pd at 2.65 Å and 2 Zn at 2.93 Å", "Zn3": "6 Pd (2 at 2.60 and 4 at 2.65 Å), 2 Ag at 2.71 Å and 4 Zn (2 at 2.93 and 2 at 3.07 Å)"}, "lowest_mixture_of_other_formulas": [{"formula": "PdZn", "space_group": "P4/mmm", "share_of_atoms": 0.625, "formation_energy_eV_per_atom": -0.596, "structure_is_from": "the Materials Project"}, {"formula": "PdZn3", "space_group": "I4/mmm", "share_of_atoms": 0.25, "formation_energy_eV_per_atom": -0.376, "structure_is_from": "the Materials Project"}, {"formula": "Ag", "share_of_atoms": 0.125}], "energy_above_that_mixture_meV_per_atom": 27}, "notes_on_the_results": {"notes": ["No lower state came from starting with parallel spins."]}, "run_times": {"relaxation_and_ground_state": ["The learned potential PET-MAD, first guess at the structure, which DFT may not use (8 atoms): 14 s on 4 vCPUs (AMD EPYC).", "r²SCAN single point, 5 runs (8 atoms): from 8 s (270 k-points, light settings) to 22 s (270 k-points, spin-polarised, light settings) on 4 vCPUs, summing to 75 s.", "r²SCAN relaxation, 2 runs (8 atoms): 12 s (768 k-points, 5 steps) and 13 s (324 k-points, 6 steps) on 16 vCPUs (AMD EPYC).", "r²SCAN single point with band energies (8 atoms, 420 k-points, bands at 336 k-points): 9 s on 16 vCPUs (AMD EPYC).", "Together these used 15 vCPU-minutes."]}}